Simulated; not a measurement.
{"formula": "TlAgZrCl6", "space_group": "P-31c", "property": "effective masses", "method": {"name": "r²SCAN+rVV10 without spin–orbit coupling or phonons, as the bare bands' conductivity masses, averaged over each edge's carriers at 300 K", "program": "The DFT code and BoltzTraP2 26.3.1", "known_error": "In our tests against HSE06 with spin–orbit coupling, r²SCAN's mean masses were 8% off for the electrons of 12 semiconductors and 13% off for the holes of nine, which were mostly too light."}, "notes": ["A carrier's mass is the harmonic mean over directions.", "The distance to the next band is the least at one k-point, among the states within 0.1 eV of the edge.", "Spin–orbit coupling on its heavy atoms can change the masses markedly.", "Coordinates of k are in the reciprocal axes of the conventional cell.", "The remaining notes are on the crystal's structure and ground state.", "r²SCAN+rVV10 puts Cu's and Ag's filled d levels too high, so such a compound's gap is typically 1 to 2 eV too narrow, and can close."], "values": {"electron_mass_mₑ": 1.9, "electron_masses_by_direction_mₑ": {"in the ab plane": 1.9, "along c": 1.8}, "electron_density_of_states_mass_mₑ": 3.4, "effective_density_of_conduction_states_at_300_K_per_cm3": 1.6e+20, "conduction_bottom_at": "M", "distance_to_the_next_conduction_band_eV": 0.0, "hole_mass_mₑ": 2.2, "hole_masses_by_direction_mₑ": {"in the ab plane": 2.0, "along c": 2.5}, "hole_density_of_states_mass_mₑ": 2.9, "effective_density_of_valence_states_at_300_K_per_cm3": 1.3e+20, "valence_top_at": "near k = (0.33, 0.33, 0.3)", "distance_to_the_next_valence_band_eV": 0.03}, "structure": {"cell": {"a": 6.896, "c": 12.786}, "sites": [["Tl", "2b", 0, 0, 0], ["Ag", "2c", "1/3", "2/3", 0.25], ["Zr", "2d", "2/3", "1/3", 0.25], ["Cl", "12i", 0.0281, 0.3909, 0.6364]], "relaxed_in": "r²SCAN+rVV10", "starting_structure": "a calculated one from the Alexandria database"}, "ground_state": {"method": "r²SCAN+rVV10", "program": "dft", "energy_above_hull_meV_per_atom": 42, "magnetic_order": "none"}, "run_times": {"this_property": ["r²SCAN+rVV10 single point with band energies, 5 runs (18 atoms, 32 k-points): from 7 s (bands at 24 k-points) to 54 s (bands at 320 k-points) on 16 vCPUs (Intel Xeon), summing to 2.6 min.", "r²SCAN+rVV10 single point with band energies (18 atoms, 32 k-points, bands at 1 k-point): 9 s on 4 vCPUs (Intel Xeon).", "BoltzTraP2, band interpolation and Boltzmann transport (18 atoms, 10 bands, 156 irreducible k-points): 5 s on 4 vCPUs (AMD EPYC).", "Together these used 43 vCPU-minutes."]}}